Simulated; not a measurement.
{"formula": "Y4N2S3", "space_group": "Pnnm", "property": "point defect", "of": {"defect": "F on S's site", "site": ["S", "4g", 0.2974, 0.7972, 0]}, "method": {"name": "HSE06 supercell at one k-point, with the atoms held where r²SCAN left them after a search in PBEsol, and corrected for its size", "program": "VASP 6.6.1, with our DFT code for the band gap and the permittivities, and pydefect 0.10.1 for the correction"}, "notes": ["Charges from +1 to −1 were calculated, in a supercell of 72 atoms whose images lie 10.1 Å apart. There, at one mean-value k-point, away from Γ, VASP relaxed eleven defect structures with PBEsol, and then, with r²SCAN, the best at each charge that the defect held. A relaxation stops, often at its first step in the second functional, once it is predicted to gain under 4 meV more in the first or 8 meV in the second, and that gain is counted. One that runs out of steps may have up to 50 meV left. The size correction (after Kumagai and Oba) uses a static permittivity of 14.9 to 16.5 by axis. Of two sites it is on the one that is lowest at a charge of +1, by 0.31 eV in PBEsol. Its other charges were started only there, and on another site its levels may differ.", "Only the nearest neighbours are listed, so longer bonds may be left out.", "A shallow level's depth isn't the hybrid's own, since the model takes its mass and permittivity from the study in r²SCAN.", "The remaining notes are on the crystal's structure and ground state.", "The gap in r²SCAN is typically 20 to 30% too narrow, by our tests."], "caution": "Some of these results are doubtful; see the notes after them.", "values": {"host_band_gap_eV": 2.13, "stable_charges": [1, 0], "further_charges_may_be_stable": true, "transition_levels": [{"charges": "+1/0", "above_valence_band_eV": 2.07, "below_conduction_band_eV": 0.05, "kind": "shallow donor"}]}, "structure": {"cell": {"a": 6.567, "b": 14.654, "c": 3.807}, "sites": [["Y", "4g", 0.213, 0.4366, 0], ["Y", "4g", 0.2849, 0.1552, 0], ["N", "4g", 0.1231, 0.5835, 0], ["S", "2a", 0, 0, 0], ["S", "4g", 0.2974, 0.7972, 0]], "relaxed_in": "r²SCAN", "starting_structure": "a calculated one from the Materials Project"}, "ground_state": {"method": "r²SCAN", "program": "our DFT code", "energy_above_hull_meV_per_atom": 42, "magnetic_order": "none"}, "notes_on_the_results": {"notes": ["VASP then ran HSE06 on two of the defect's structures and on the perfect cell, with the atoms held. Those are the states that were stable in r²SCAN or might become so, and the hybrid hasn't tested any other charge. The valence-band top is the perfect cell's highest level, moved by r²SCAN's step from its k-point to the true top, and the gap of 2.1 eV is HSE06's by our DFT code.", "As the Fermi level rises through the gap, the defect's charge goes from +1 to 0. (+1/0) is shallow: no deeper state of its electron was found, and a hydrogen-like model with a calculated band mass of 0.89 free-electron masses binds it by roughly 0.051 eV. No negative state was found to be stable in the gap.", "Counting from the valence-band top, the study from r²SCAN's energies, in the same gap, has (+1/0) shallow, about 0.051 eV from the conduction-band bottom by a hydrogen-like model.", "At a charge of +1, it has 3 Y at 2.37 to 2.43 Å and 2 N at 2.87 Å, where S had 5 Y at 2.79 to 2.87 Å and 3 N at 3.35 Å (of which 2 Y are now 3.52 Å away and 1 N is now 3.94 Å away), and lies 0.7 Å off the site.", "In HSE06 some of the charge is in a band at a charge of 0, so that state is left out.", "At a charge of −1 the extra electrons spread widely from each of the search's usual starting structures that settled in PBEsol, whose conduction band lies too low. So four distorted starting structures were relaxed again at a k-point where that band lies 0.43 eV higher. None gave a settled structure with those electrons localised in the gap. A DX centre isn't ruled out.", "These further numbers aren't settled. A state at a charge of 0 isn't counted, since some of the charge is in a band. If it is counted, then by HSE06's own states, at +1 and 0, (+1/0) lies 0.01 eV below the conduction-band bottom. The energy of so spread an electron depends on the cell. At its one k-point, the perfect crystal's lowest empty level lies 0.27 eV above the conduction-band bottom, and the electron gains up to 0.09 eV by exchange with itself.", "The remaining notes are on the crystal's structure and ground state.", "The crystal lies 42 meV per atom above another structure of this formula, one from the Materials Project in space group C2/m."], "on_the_method": {"known_error": "Twenty donors' levels were 0.13 eV from measured ones on average, but the eight deeper than 0.1 eV were 0.3 off and the worst 1.2."}}, "run_times": {"this_property": ["Our DFT code, r²SCAN single point (18 atoms, 24 k-points): 20 s on 4 vCPUs (Intel Xeon).", "Our DFT code, HSE06 single point with band energies (18 atoms, 40 k-points, bands at 3 k-points): 3.3 min on 16 vCPUs (Intel Xeon).", "Our DFT code, r²SCAN single point with band energies (18 atoms, 64 k-points, bands at 4 k-points): 29 s on 4 vCPUs (Intel Xeon).", "Our DFT code, r²SCAN DFPT Γ-point phonons, permittivity and Born charges with their ground state (18 atoms, 40 k-points, further k-points of its own for the field's response): 53 s on 16 vCPUs (Intel Xeon).", "pydefect, finite-size charge corrections, 12 runs: 2 to 3 s each on 4 vCPUs, summing to 26 s.", "Its runs, timed or not, include those on the perfect crystal, and the semilocal search for the defect's structures."]}}